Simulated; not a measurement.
{"formula": "ZnRuTaO6", "space_group": "P4_2nm", "property": "dielectric response", "method": {"name": "r²SCAN finite displacements for the vibrations and the Born charges, by forces and Berry phases, and HSE06 perturbation theory for the electronic permittivity, at 0 K, in its magnetic order", "program": "dft", "known_error": "In our tests of this method on magnetic insulators in which HSE06 gave a value, most of them with a U, the electronic permittivity was typically 5% from the measured one (12 crystals, whose mean errors reached 10%), and the static one typically 7% (15, many measured at room temperature, whose mean errors reached 21%), but no tested crystal had a moment on a 4d or 5d metal."}, "notes": ["Perturbation theory here doesn't take r²SCAN with spin, so the electronic permittivity is HSE06's, on the same structure.", "The indices and the reflectance, at normal incidence, hold well below the gap and above the vibrations, and the polarisability is by Clausius and Mossotti's relation. A single permittivity is a mean over directions, and the single index and the reflectance follow from the mean electronic permittivity. The principal indices are listed lowest first, and the birefringence is their spread.", "Tensors have x along a and y in the plane of a and b, and a Born tensor is that of the atom at its site's listed position, with a row for each direction of the field. An element's sites are numbered in the structure's order.", "The listed frequencies are harmonic, at Γ and transverse, with each degenerate set given once. Stability away from Γ wasn't calculated.", "The static permittivity is for a cell that keeps its shape, so it leaves out any part from a piezoelectric strain.", "The values leave out spin–orbit coupling.", "The remaining notes are on the crystal's structure and ground state.", "The magnetic orders were compared without spin–orbit coupling, which is strong on Ru, and can change which is lowest.", "r²SCAN can choose the wrong magnetic order, or give one to a crystal that really has none."], "caution": "Some of these results are doubtful; see the notes after them.", "structure": {"cell": {"a": 4.683, "c": 9.098}, "sites": [["Zn", "2a", 0, 0, 0], ["Ru", "2a", 0, 0, 0.3326], ["Ta", "2a", 0, 0, 0.6694], ["O", "4c", 0.189, 0.189, 0.4976], ["O", "4c", 0.2, 0.2, 0.1774], ["O", "4c", 0.2069, 0.2069, 0.8237]], "relaxed_in": "r²SCAN", "starting_structure": "a calculated one from the Alexandria database"}, "values": {"static_permittivity": 34.3, "electronic_permittivity": 6.63, "ionic_permittivity": 27.6, "refractive_index": 2.57, "principal_refractive_indices": [2.545, 2.545, 2.632], "birefringence": 0.086, "reflectance_below_the_gap": 0.194, "electronic_polarisability_Å3_per_formula_unit": 15.5, "static_permittivity_tensor": [[34.8, 0, 0], [0, 34.8, 0], [0, 0, 33.3]], "electronic_permittivity_tensor": [[6.48, 0, 0], [0, 6.48, 0], [0, 0, 6.93]], "born_charges_e": [{"site": "Zn", "mean": 2.72, "tensor": [[2.62, -0.36, 0], [-0.36, 2.62, 0], [0, 0, 2.93]]}, {"site": "Ru", "mean": 7.13, "tensor": [[6.78, -1.01, 0], [-1.01, 6.78, 0], [0, 0, 7.83]]}, {"site": "Ta", "mean": 8.12, "tensor": [[7.87, -1.14, 0], [-1.14, 7.87, 0], [0, 0, 8.62]]}, {"site": "O1", "mean": -2.77, "tensor": [[-1.9, -0.72, -0.4], [-0.72, -1.9, -0.4], [-0.03, -0.03, -4.51]]}, {"site": "O2", "mean": -3.14, "tensor": [[-3.29, -1.94, 1.09], [-1.94, -3.29, 1.09], [1.05, 1.05, -2.83]]}, {"site": "O3", "mean": -3.08, "tensor": [[-3.45, -2.21, -1.21], [-2.21, -3.45, -1.21], [-0.76, -0.76, -2.35]]}], "infrared_active_frequencies_cm-1": [61, 111, 166, 185, 218, 225, 237, 271, 300, 313, 380, 388, 429, 436, 455, 530, 535, 553, 576, 632, 650, 826], "permittivity_that_each_adds": [0.34, 0.36, 0.9, 5.39, 0.08, 3.76, 4.34, 0.4, 1.55, 2.16, 3.94, 0.11, 0.02, 0.26, 0.02, 3.21, 0.36, 0.29, 0.11, 0.0, 0.01, 0.04], "other_optical_frequencies_cm-1": [121, 129, 185, 215, 257, 261, 324, 399, 415, 431, 494, 614, 669, 671, 847], "highest_polar_longitudinal_frequency_cm-1": 848}, "ground_state": {"method": "r²SCAN", "program": "dft", "energy_above_hull_meV_per_atom": 33, "magnetic_order": "antiferromagnetic"}, "notes_on_the_results": {"notes": ["Of the 27.6 that the ions add to the mean permittivity, 5.39 comes from the vibration at 185 cm⁻¹ (kinetic energy 46% O, 37% Ta and 17% Ru), 4.34 from that at 237 cm⁻¹ (32% O, 23% Zn, 23% Ru and 22% Ta) and 3.94 from that at 380 cm⁻¹ (51% Ru and 49% O). The lowest vibration that adds 0.1 or more is at 61 cm⁻¹ (74% Ta and 18% Ru), and adds 0.34. The polar vibrations' mean frequency, weighted by what each adds and taken over inverse squares, is 224 cm⁻¹.", "The lowest optical vibration's kinetic energy is 74% Ta and 18% Ru, and the highest one's 97% O.", "Where the gap without exact exchange is narrow or closed, as it is here, HSE06's electronic permittivity can be far off.", "For comparison, the crystal was relaxed again and calculated wholly in PBEsol, with a U of 3.5 eV on Ru. Its volume there is 0.4% smaller. Its gap on the k-mesh is then 0.96 eV. That gives a mean electronic permittivity of 9.17 and a static one of 34.2, with the lowest vibration at 67 cm⁻¹. That relaxation, and any run in PBEsol with phonons or Berry phases, count in this record's times, but not in its values.", "The remaining notes are on the crystal's structure and ground state.", "Without a U, the gap in r²SCAN of a compound with moments on an open d shell can be several times too narrow."]}, "run_times": {"this_property": ["r²SCAN finite-difference Γ-point phonons with their ground state (36 atoms, 75 k-points, spin-polarised): 34 min on 16 vCPUs (Intel Xeon).", "r²SCAN single point with Berry-phase polarisation, 22 runs (36 atoms, 6×6×6 k-mesh, spin-polarised): 98 s to 5.9 min each on 16 vCPUs, summing to 72 min.", "HSE06 single point (36 atoms, 32 k-points, spin-polarised): 4.5 min on 16 vCPUs (Intel Xeon).", "HSE06 DFPT permittivity and Born charges with their ground state (36 atoms, 32 k-points, further k-points of its own for the field's response, spin-polarised): 16 min on 32 vCPUs (Intel Xeon).", "PBEsol+U single point (36 atoms, 32 k-points, spin-polarised): 67 s on 4 vCPUs (Intel Xeon).", "PBEsol+U single point, 2 runs (36 atoms, spin-polarised): 28 s (100 k-points) and 34 s (128 k-points) on 16 vCPUs (Intel Xeon).", "PBEsol+U relaxation (36 atoms, 75 k-points, spin-polarised, 5 steps): 27 s on 16 vCPUs (Intel Xeon).", "PBEsol+U single point with band energies, 2 runs (36 atoms, 100 k-points, spin-polarised): 32 s (bands at 17 k-points) and 47 s (bands at 35 k-points) on 16 vCPUs (Intel Xeon).", "PBEsol+U DFPT Γ-point phonons, permittivity and Born charges with their ground state (36 atoms, 75 k-points, further k-points of its own for the field's response, spin-polarised): 8.6 min on 16 vCPUs (Intel Xeon).", "Together these used 41 vCPU-hours."]}}